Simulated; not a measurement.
{"title": "First ligand exchange, on α-cristobalite SiO₂(101) with 4.9 single silanols per nm²: BF₃ binds at O–H and loses F as HF", "sort": "first ligand exchange", "process": "Steps of this sort occur in a precursor's half-cycle of atomic layer deposition. These molecules and this surface are one of many combinations that were calculated for comparison, and need not be a working process.", "equation": "O–H* + BF₃ → O–BF₂* + HF", "notation": "A star marks what is bound to the surface.", "surface": "α-cristobalite SiO₂(101) with 4.9 single silanols per nm²", "molecules": ["BF₃, boron trifluoride", "HF, hydrogen fluoride"], "series": [{"series": "on several surfaces: BF₃ binds at X–H and loses F as HF", "what_changes": "the surface", "here": "α-cristobalite SiO₂(101) with 4.9 single silanols per nm²"}, {"series": "on α-cristobalite SiO₂(101) with 4.9 single silanols per nm²: BL₃ binds at O–H and loses L as HL", "what_changes": "the ligand L", "here": "F"}], "method": {"slab": "The slab was cut from the bulk crystal, with two sheets of tetrahedra. Its lowest layers are held at the bulk's places, and their cut bonds are capped with H. Its top was annealed with the learned potential PET-MAD-S 1.6, and r²SCAN+rVV10 then chose among several forms. The cell has r²SCAN+rVV10's own lattice constants. For this record DFT relaxed all but the 40 held atoms of the slab's 112 (Si₃₂H₁₆O₆₄), in a periodic cell of 12.86 by 12.86 Å at 99° (1.63 nm²) that is 22.5 Å high. Any DFT that went into making the slab beforehand, as for its lattice constants, was done in our DFT code, another plane-wave PAW code.", "dft": "Plane-wave PAW DFT in VASP 6.6.1, with a cutoff of 500 eV, the Γ point alone, Gaussian smearing of 0.01 eV and a dipole correction. Each gas is one molecule in a box, at the same cutoff. The PAW datasets are VASP's B_GW, F_GW_new, H_GW, O_GW_new and Si, whose projectors are applied in real space on slabs. Structures were converged on r²SCAN+rVV10's own forces, to 0.03 eV/Å unless a doubt says otherwise, by our optimiser, in which a learned potential only chooses the next point. Each energy is then a single point from a fresh start, with its total moment held at a whole number. Where a closed shell on a slab had orbitals that polarise easily, or a narrow gap, a start with opposed moments was tried too, and a triplet if that won, if the gap was narrow or, in r²SCAN+rVV10, if one atom had filled and empty levels close together. A molecule with a small gap was tried at other total moments. Other methods began from r²SCAN+rVV10's moments, and on a slab kept an open shell's total. The lowest state is given, and that search can miss a lower one. The values in HSE06-D3(BJ), rev-vdW-DF2 and RPBE are such single points on r²SCAN+rVV10's structures, and not those methods' own minima or saddles. RPBE has no dispersion term, so can put a state that dispersion binds, as it does a large adsorbed molecule, far too high. Short launches in RPBE start each run, seed its spins, and print the charges of r²SCAN+rVV10's orbitals, which they then hold still. Their energies and forces, of which VASP can warn, aren't used.", "search": "Paths were searched with the potential PET-MAD (PET-MAD-S 1.6, learned from r²SCAN without spin), with D3(BJ) added. From 8 choices of reacting atoms it relaxed 190 poses with the bonds half made, tried to climb from 30 of them to saddles, and drove the bonds from 20 other starts, and found 48 paths, repeats included. The choices were of these sorts: at an OH bonded to one Si, with that group's own hydrogen; at an OH bonded to one Si, with the proton of a neighbour, an OH bonded to one Si. A second learned potential made 153 further searches for saddles and relaxed 200 poses of the adsorbed gas. The path that is given began as the second potential's proposal. 6 of the lowest paths were then tried in DFT. The record gives one that runs downhill from the gas if there is one, and otherwise the lowest, preferring those without side reactions. Each saddle has a negative curvature in DFT, and was followed down on both sides. A lower path, or another reaction altogether, may exist. Any barrier between the gas and the path's start wasn't searched for in DFT.", "clusters": "A value “on a cluster” is the slab's in HSE06-D3(BJ), plus the named method's less HSE06-D3(BJ)'s on H8BF3O2Si2, which is cut from each structure around the reacting atoms, with H on its 6 cut bonds. A gas is its own cluster. Those runs are PySCF's, all-electron and scalar-relativistic (X2C), with density fitting and no counterpoise correction. The functionals are in x2c-TZVPPall with added diffuse functions, and the VV10 and rVV10 terms are evaluated on densities that were converged without them. CCSD(T) is on restricted Hartree–Fock orbitals in x2c-TZVPPall, with a frozen core, and without the empty natural orbitals that MP2 and HSE06 hardly fill. MP2 adds those orbitals and the step to x2c-QZVPPall with diffuse functions, without extrapolating. Whatever the cluster leaves out, such as most of a molecule's binding by dispersion, stays the hybrid's. As a test of the cut, the change from r²SCAN+rVV10 to HSE06-D3(BJ) in the barrier differs by 0.05 eV between cluster and slab, or 8% of that value. In six other cases, ωB97M-V's values on a cluster lay a mean 0.07 eV (6%) from its values on the whole slab in our DFT code, mostly binding more, and 0.19 eV (25%) for one adsorption.", "zero_point_terms": "They are harmonic, from the vibrations of 10 atoms at and around the reacting bonds, with all the others held. Each is for r²SCAN+rVV10's own states, and needn't suit a method whose value is between others. DFT's are from central differences of 0.03 Å, which soften the turning of an X–H, so that a free H₂'s or HF's reads up to about 200i cm⁻¹. "}, "known_errors": ["This sort of step missed our check against measurements. Against 4 measured apparent activation energies, of silanes with silica's OH and of water with Al–CH₃, with zero-point terms added, r²SCAN+rVV10 was off by 0.27 eV on average (31% of their mean size), and too low in 2. On the same structures the error was 0.26 eV (30%) in HSE06-D3(BJ), 0.28 eV (33%) in rev-vdW-DF2, 0.48 eV (56%) in RPBE. Of 5 differences over 0.3 eV between those cases, r²SCAN+rVV10 had the right sign in 3, and was off by 0.45 eV (55%) on average. One reference was measured in supercritical CO₂, and one is our slope through two measured rates. No barrier of a metal precursor, or on a nitride, was checked. As a rough test of energies, one molecule's ligand exchanges in r²SCAN+rVV10 released this share of a whole cycle's measured heat, which includes the film's condensation: 72% for Al₂O₃. These checks, and any counts of repeated searches, are from calculations in our DFT code, another code. On our DFT code's structures for 81 cases, VASP's barriers and energies differed from that code's by a mean 0.016 eV in r²SCAN+rVV10 (1.4% of their mean size), by 0.009 eV or less in HSE06-D3(BJ) and RPBE (under 1%), and by 0.031 eV in rev-vdW-DF2 (3%). In the 38 quickest of 64 cases that were repeated whole, r²SCAN+rVV10's values differed by a median 0.013 eV (1%). But three of those searches ended with another path or site, and had values up to fourfold, or 1.5 eV, apart.", "In 97 random steps of this kind, searched with one potential, a second search with twice the tries found a path more than 0.1 eV lower, or one with no barrier, in 16, where barriers averaged 0.9 eV. Three slower ones hadn't ended, and neither search can find a mechanism that wasn't among its routes.", "In our DFT code, a finer k-mesh moved barriers and reaction energies by under 0.01 eV on average (under 1%), and by 0.17 eV at most.", "Energies are electronic ones, extrapolated to no smearing, with no zero-point, thermal or entropy terms and no spin–orbit coupling. They hold for this slab and coverage, and the slab's size wasn't varied for this case."], "reacting_bonds": {"site_and_mechanism": "at an OH bonded to one Si, with the proton of a neighbour, an OH bonded to one Si", "bonds_to_form": ["H109–F114", "B113–O98"], "bonds_to_break": ["O105–H109"], "pairs_that_the_search_drew_together": ["H102–O105"], "bonds_free_to_break_or_stay": ["B113–F114", "O98–H102"]}, "outcome": "One saddle was found on the path. The path's largest rise is from the adsorbed complex to the products apart.", "values": [{"quantity": "barrier", "definition": "The energy of the saddle less that of the adsorbed complex. The path itself starts 0.10 eV above the latter, and no barrier between those two was calculated.", "eV": {"r²SCAN+rVV10": 0.6, "CCSD(T) on a cluster": 0.74, "HSE06-D3(BJ)": 0.69, "rev-vdW-DF2": 0.57, "RPBE": 0.8, "ωB97M-V on a cluster": 0.71}, "agreement": "The slab's 3 methods with dispersion span 0.12 eV, or 20% of r²SCAN+rVV10's value.", "zero_point_term_to_add_eV": {"r²SCAN+rVV10": -0.03}}, {"quantity": "saddle's energy from the gas", "definition": "The energy of the saddle less that of the reactants apart. It's negative where the saddle lies below the gas's level.", "eV": {"r²SCAN+rVV10": -0.09, "CCSD(T) on a cluster": 0.11, "HSE06-D3(BJ)": 0.05, "rev-vdW-DF2": -0.01, "RPBE": 0.71, "ωB97M-V on a cluster": 0.03}, "agreement": "The slab's 3 methods with dispersion disagree on the sign, and span 0.14 eV. RPBE, without dispersion, has the opposite sign to r²SCAN+rVV10. CCSD(T) on a cluster has the opposite sign to r²SCAN+rVV10. ωB97M-V on a cluster has the opposite sign to r²SCAN+rVV10.", "zero_point_term_to_add_eV": {"r²SCAN+rVV10": 0.03}}, {"quantity": "reverse barrier", "definition": "The energy of the saddle less that of the path's end.", "eV": {"r²SCAN+rVV10": 0.54, "CCSD(T) on a cluster": 0.66, "HSE06-D3(BJ)": 0.62, "rev-vdW-DF2": 0.52, "RPBE": 0.8, "ωB97M-V on a cluster": 0.62}, "agreement": "The slab's 3 methods with dispersion span 0.10 eV, or 19% of r²SCAN+rVV10's value.", "zero_point_term_to_add_eV": {"r²SCAN+rVV10": 0.0}}, {"quantity": "largest rise", "definition": "Each method's own largest rise from one state to a later one, between the reactants and the products, among the states that it calculated. In r²SCAN+rVV10 it's from the adsorbed complex to the products apart.", "eV": {"r²SCAN+rVV10": 0.68, "CCSD(T) on a cluster": 0.74, "HSE06-D3(BJ)": 0.69, "rev-vdW-DF2": 0.59, "RPBE": 0.8, "ωB97M-V on a cluster": 0.71}, "agreement": "The slab's 3 methods with dispersion span 0.10 eV, or 15% of r²SCAN+rVV10's value.", "zero_point_term_to_add_eV": {"r²SCAN+rVV10": -0.12}}, {"quantity": "adsorption energy", "definition": "The energy of the adsorbed complex less that of the reactants apart. It's negative where the gas binds, before it reacts. Places near the reacting sites were searched, and DFT also began from the lowest pose of a separate search over the whole face.", "eV": {"r²SCAN+rVV10": -0.69, "CCSD(T) on a cluster": -0.63, "HSE06-D3(BJ)": -0.64, "rev-vdW-DF2": -0.58, "RPBE": -0.1, "ωB97M-V on a cluster": -0.67}, "agreement": "The slab's 3 methods with dispersion agree on the sign, and span 0.11 eV, or 16% of r²SCAN+rVV10's value. RPBE, without dispersion, has the same sign as r²SCAN+rVV10.", "zero_point_term_to_add_eV": {"r²SCAN+rVV10": 0.05}}, {"quantity": "reaction energy", "definition": "The energy of the products apart less that of the reactants apart. It's negative where the step releases energy. The surface after was relaxed from this path's end, and may not be in its lowest form.", "eV": {"r²SCAN+rVV10": -0.01, "CCSD(T) on a cluster": -0.04, "HSE06-D3(BJ)": -0.02, "rev-vdW-DF2": 0.01, "RPBE": 0.22, "ωB97M-V on a cluster": -0.04}, "agreement": "The slab's 3 methods with dispersion lie on both sides of zero, and span 0.03 eV.", "zero_point_term_to_add_eV": {"r²SCAN+rVV10": -0.07}}, {"quantity": "reaction energy before anything leaves", "definition": "The energy of the path's end less that of the reactants apart.", "eV": {"r²SCAN+rVV10": -0.63, "CCSD(T) on a cluster": -0.55, "HSE06-D3(BJ)": -0.57, "rev-vdW-DF2": -0.52, "RPBE": -0.1, "ωB97M-V on a cluster": -0.59}, "agreement": "The slab's 3 methods with dispersion agree on the sign, and span 0.11 eV, or 17% of r²SCAN+rVV10's value. RPBE, without dispersion, has the same sign as r²SCAN+rVV10.", "zero_point_term_to_add_eV": {"r²SCAN+rVV10": 0.02}}, {"quantity": "desorption energy of what leaves", "definition": "The energy of the products apart less that of the path's end. It includes the surface's relaxation afterwards, and no barrier to it was searched for.", "eV": {"r²SCAN+rVV10": 0.62, "CCSD(T) on a cluster": 0.51, "HSE06-D3(BJ)": 0.55, "rev-vdW-DF2": 0.53, "RPBE": 0.32, "ωB97M-V on a cluster": 0.54}, "agreement": "The slab's 3 methods with dispersion agree on the sign, and span 0.09 eV, or 15% of r²SCAN+rVV10's value. RPBE, without dispersion, has the same sign as r²SCAN+rVV10.", "zero_point_term_to_add_eV": {"r²SCAN+rVV10": -0.09}}], "rate_constants": {"about": "log₁₀ of rates in s⁻¹ over one saddle at one site, by harmonic transition-state theory. Each takes its method's energies, and r²SCAN+rVV10's quantum vibrations of the atoms that the zero-point terms cover, with those under 50 cm⁻¹ raised to that. The spread is that of the methods with dispersion. It isn't the whole error, since tunnelling, other paths, anharmonic motion and the other atoms' entropy are left out. None is given where a barrier is too low for the theory, or from a molecule that the method binds by under 3kT. They haven't been checked against measurements, and aren't rates of growth or etching.", "tables": [{"of": "From the gas over the saddle. It's for a free site and an ideal gas at 1 Torr, and holds while adsorbed molecules mostly desorb again. None is given where they would mostly fill the site.", "rates": [{"celsius": 100, "log10_per_second": {"r²SCAN+rVV10": 1.2, "CCSD(T) on a cluster": -1.5, "HSE06-D3(BJ)": -0.7, "rev-vdW-DF2": 0.0, "RPBE": -9.6, "ωB97M-V on a cluster": -0.5}, "spread_in_decades": 2.7}, {"celsius": 200, "log10_per_second": {"r²SCAN+rVV10": 1.0, "CCSD(T) on a cluster": -1.1, "HSE06-D3(BJ)": -0.5, "rev-vdW-DF2": 0.1, "RPBE": -7.5, "ωB97M-V on a cluster": -0.3}, "spread_in_decades": 2.1}, {"celsius": 300, "log10_per_second": {"r²SCAN+rVV10": 0.9, "CCSD(T) on a cluster": -0.8, "HSE06-D3(BJ)": -0.3, "rev-vdW-DF2": 0.2, "RPBE": -6.1, "ωB97M-V on a cluster": -0.2}, "spread_in_decades": 1.7}, {"celsius": 400, "log10_per_second": {"r²SCAN+rVV10": 0.8, "CCSD(T) on a cluster": -0.6, "HSE06-D3(BJ)": -0.2, "rev-vdW-DF2": 0.2, "RPBE": -5.1, "ωB97M-V on a cluster": -0.1}, "spread_in_decades": 1.4}]}, {"of": "From the adsorbed complex over the saddle. The molecule can desorb instead, so this doesn't rank gases by how readily they react.", "rates": [{"celsius": 100, "log10_per_second": {"r²SCAN+rVV10": 4.3, "CCSD(T) on a cluster": 2.5, "HSE06-D3(BJ)": 3.2, "rev-vdW-DF2": 4.7, "RPBE": null, "ωB97M-V on a cluster": 2.9}, "spread_in_decades": 2.2}, {"celsius": 200, "log10_per_second": {"r²SCAN+rVV10": 5.9, "CCSD(T) on a cluster": 4.5, "HSE06-D3(BJ)": 5.0, "rev-vdW-DF2": 6.3, "RPBE": null, "ωB97M-V on a cluster": 4.8}, "spread_in_decades": 1.8}, {"celsius": 300, "log10_per_second": {"r²SCAN+rVV10": 6.9, "CCSD(T) on a cluster": 5.8, "HSE06-D3(BJ)": 6.2, "rev-vdW-DF2": 7.3, "RPBE": null, "ωB97M-V on a cluster": 6.1}, "spread_in_decades": 1.5}, {"celsius": 400, "log10_per_second": {"r²SCAN+rVV10": 7.7, "CCSD(T) on a cluster": 6.7, "HSE06-D3(BJ)": 7.1, "rev-vdW-DF2": 7.9, "RPBE": null, "ωB97M-V on a cluster": 6.9}, "spread_in_decades": 1.2}]}, {"of": "Backwards from the path's end over the saddle. The molecule can desorb instead, so this doesn't rank gases by how readily they react.", "rates": [{"celsius": 100, "log10_per_second": {"r²SCAN+rVV10": 4.4, "CCSD(T) on a cluster": 2.8, "HSE06-D3(BJ)": 3.3, "rev-vdW-DF2": 4.7, "RPBE": 0.8, "ωB97M-V on a cluster": 3.3}, "spread_in_decades": 1.9}, {"celsius": 200, "log10_per_second": {"r²SCAN+rVV10": 5.8, "CCSD(T) on a cluster": 4.6, "HSE06-D3(BJ)": 5.0, "rev-vdW-DF2": 6.1, "RPBE": 3.0, "ωB97M-V on a cluster": 5.0}, "spread_in_decades": 1.5}, {"celsius": 300, "log10_per_second": {"r²SCAN+rVV10": 6.8, "CCSD(T) on a cluster": 5.8, "HSE06-D3(BJ)": 6.1, "rev-vdW-DF2": 7.0, "RPBE": 4.4, "ωB97M-V on a cluster": 6.1}, "spread_in_decades": 1.2}, {"celsius": 400, "log10_per_second": {"r²SCAN+rVV10": 7.4, "CCSD(T) on a cluster": 6.6, "HSE06-D3(BJ)": 6.8, "rev-vdW-DF2": 7.6, "RPBE": 5.5, "ωB97M-V on a cluster": 6.9}, "spread_in_decades": 1.0}]}]}, "notes": ["A separate search over sites and conformers found no product of this equation alone that lies more than 0.05 eV below this path's.", "HSE06-D3(BJ)'s exact exchange is on VASP's coarser grid (PRECFOCK = Fast). "], "states": {"about": "All of these are r²SCAN+rVV10's, unless a key names another method. An atom's number is its place in the cell, and a bonded neighbour is any atom within about 1.3 times the sum of the covalent radii, which at a saddle can be a mere contact. Energies count from the surface before the step, with any arriving gas far away. An imaginary wavenumber is from DFT's curvature along a direction that the optimiser's model gave, so its size is roughly a lower limit. Stiff vibrations are the harmonic ones above 1300 cm⁻¹, of the atoms around the reacting bonds alone. A slab's gap and edges are those of the whole thin slab at its k-points, surface states and underside included, so they aren't the material's own. Where a molecule has no bound empty level, its LUMO is a state of its box. The dipole is the whole cell's, and is positive where its positive end is on top. Bader's charges are from VASP's smooth valence density, in basins that critic2 found, and in tests lay up to 0.23 e from those of our DFT code (about 6% of Si's, and 10% of H's). ", "in_order": [{"state": "the surface before the step", "is": "a minimum", "lengths_Å": {"O105–H109": 0.96, "H102–O105": 2.31, "O98–H102": 0.97}, "stiff_vibrations_per_cm": [3704, 3772], "bonded_neighbours_Å": {"O98": "H102 0.97, Si74 1.63", "H102": "O98 0.97", "O105": "H109 0.96, Si81 1.63", "H109": "O105 0.96"}, "bader_charges_e": {"O98": -1.48, "H102": 0.68, "O105": -1.48, "H109": 0.68}, "gap_eV": {"r²SCAN+rVV10": 6.71, "HSE06-D3(BJ)": 7.75}, "band_edges_from_the_vacuum_eV": {"r²SCAN+rVV10": {"highest_filled": -8.31, "lowest_empty": -1.6}, "HSE06-D3(BJ)": {"highest_filled": -9.19, "lowest_empty": -1.44}}, "dipole_e_Å": -0.1}, {"state": "the arriving gas", "is": "a molecule of BF₃", "lengths_Å": {"B113–F114": 1.31}, "stiff_vibrations_per_cm": [1435, 1436], "bonded_neighbours_Å": {"B113": "F114 1.31, F115 1.31, F116 1.31", "F114": "B113 1.31"}, "bader_charges_e": {"B113": 2.48, "F114": -0.83}, "homo_lumo_gap_eV": {"r²SCAN+rVV10": 10.2, "HSE06-D3(BJ)": 11.22}}, {"state": "the adsorbed complex", "is": "a minimum off the path, the lowest that was found with the gas whole, which may lie at another site", "energy_eV": -0.69, "lengths_Å": {"B113–F114": 1.37, "B113–O105": 1.67, "F116–H102": 1.78}, "stiff_vibrations_per_cm": [3520, 3655], "bonded_neighbours_Å": {"H102": "O98 0.97", "O105": "H109 0.98, B113 1.67, Si81 1.69", "B113": "F115 1.34, F114 1.37, F116 1.38, O105 1.67", "F114": "B113 1.37", "F116": "B113 1.38"}, "bader_charges_e": {"H102": 0.7, "O105": -1.52, "B113": 2.48, "F114": -0.85, "F116": -0.84, "sum over the atoms from the gas": -0.05}, "gap_eV": {"r²SCAN+rVV10": 6.64, "HSE06-D3(BJ)": 7.77}, "dipole_e_Å": -0.47, "other_bonds_since_the_reactants": "O105–B113 formed"}, {"state": "the path's start", "is": "a minimum", "energy_eV": -0.59, "lengths_Å": {"H109–F114": 2.8, "B113–O98": 1.63, "O105–H109": 0.96, "H102–O105": 2.0, "B113–F114": 1.39, "O98–H102": 0.99}}, {"state": "the saddle", "is": "a saddle", "energy_eV": -0.09, "lengths_Å": {"H109–F114": 1.59, "B113–O98": 1.47, "O105–H109": 1.02, "H102–O105": 1.03, "B113–F114": 1.51, "O98–H102": 1.7}, "angles_deg": {"O105–H109–F114": 146, "B113–F114–H109": 110, "F114–B113–O98": 104, "H102–O98–B113": 104}, "imaginary_wavenumber_per_cm": 212, "stiff_vibrations_per_cm": [1671, 2750, 3017], "bonded_neighbours_Å": {"O98": "B113 1.47, Si74 1.62", "H102": "O105 1.03", "O105": "H109 1.02, H102 1.03, Si81 1.75", "H109": "O105 1.02", "B113": "F115 1.35, F116 1.38, F114 1.51, O98 1.47", "F114": "B113 1.51"}, "bader_charges_e": {"O98": -1.6, "H102": 0.71, "O105": -1.42, "H109": 0.71, "B113": 2.48, "F114": -0.83}, "gap_eV": {"r²SCAN+rVV10": 6.61, "HSE06-D3(BJ)": 7.75}, "dipole_e_Å": -0.5}, {"state": "the path's end", "is": "a minimum", "energy_eV": -0.63, "lengths_Å": {"H109–F114": 0.97, "B113–O98": 1.35, "O105–H109": 1.56, "H102–O105": 0.97, "B113–F114": 2.42, "O98–H102": 3.67}, "stiff_vibrations_per_cm": [1369, 1439, 3049, 3741], "bonded_neighbours_Å": {"O98": "B113 1.35, Si74 1.62", "H102": "O105 0.97", "O105": "H102 0.97, Si81 1.65", "H109": "F114 0.97", "B113": "F116 1.32, F115 1.33, O98 1.35", "F114": "H109 0.97"}, "bader_charges_e": {"O98": -1.62, "H102": 0.72, "O105": -1.48, "H109": 0.79, "B113": 2.44, "F114": -0.83}, "gap_eV": {"r²SCAN+rVV10": 6.76, "HSE06-D3(BJ)": 7.85}, "dipole_e_Å": -0.36}, {"state": "the surface after the step", "is": "a minimum", "lengths_Å": {"B113–O98": 1.34, "H102–O105": 0.96, "O98–H102": 3.71}, "stiff_vibrations_per_cm": [1357, 1453, 3769], "bonded_neighbours_Å": {"O98": "B113 1.34, Si74 1.63", "H102": "O105 0.96", "O105": "H102 0.96, Si81 1.62", "B113": "F115 1.32, F116 1.33, O98 1.34"}, "bader_charges_e": {"O98": -1.62, "H102": 0.69, "O105": -1.48, "B113": 2.45}, "gap_eV": {"r²SCAN+rVV10": 6.76, "HSE06-D3(BJ)": 7.82}, "band_edges_from_the_vacuum_eV": {"r²SCAN+rVV10": {"highest_filled": -8.42, "lowest_empty": -1.66}, "HSE06-D3(BJ)": {"highest_filled": -9.3, "lowest_empty": -1.49}}, "dipole_e_Å": -0.2}, {"state": "the leaving gas", "is": "a molecule of HF", "lengths_Å": {"H109–F114": 0.92}, "stiff_vibrations_per_cm": [4052], "bonded_neighbours_Å": {"H109": "F114 0.92", "F114": "H109 0.92"}, "bader_charges_e": {"H109": 0.77, "F114": -0.77}, "homo_lumo_gap_eV": {"r²SCAN+rVV10": 9.72, "HSE06-D3(BJ)": 10.72}}]}, "structures": {"about": "Positions in Å of the reacting groups and the atoms that hold them, with the vacuum along +z. The slab is periodic in its plane, so two bonded atoms may be printed a cell apart. The minima and saddles are r²SCAN+rVV10's.", "the path's start": "Si74 1.27 10.60 12.34; Si81 5.04 12.36 12.73; O98 1.79 11.01 13.90; H102 2.77 10.97 14.02; O105 4.67 11.58 14.13; H109 4.68 12.08 14.95; B113 1.10 11.79 15.15; F114 2.01 12.81 15.41; F115 1.02 10.90 16.15; F116 -0.08 12.23 14.65", "the saddle": "Si74 1.35 10.62 12.39; Si81 5.03 12.42 12.63; O98 1.98 10.98 13.84; H102 3.67 11.10 13.95; O105 4.47 11.73 14.13; H109 3.93 12.39 14.69; B113 1.49 11.75 14.98; F114 2.48 12.88 15.13; F115 1.52 11.04 16.13; F116 0.26 12.33 14.70", "the path's end": "Si74 1.17 10.57 12.36; Si81 5.10 12.30 12.75; O98 1.10 11.17 13.86; H102 4.71 10.74 14.37; O105 4.82 11.70 14.26; H109 3.66 12.46 14.97; B113 1.50 10.91 15.12; F114 2.87 12.89 15.33; F115 2.57 10.16 15.36; F116 0.76 11.30 16.14"}, "run_times": ["search for the step's paths with the learned potential PET-MAD and D3(BJ) (116 atoms): 5,284 s on 16 vCPUs (AMD EPYC).", "first guesses at the step's saddles with the learned potential PET-MAD and D3(BJ) (116 atoms): 403 s on 16 vCPUs (AMD EPYC).", "searches for saddles and their ends with a learned potential, and not DFT, 3 runs (116 atoms): 16 to 106 s each on one shared H100.", "relaxations with a learned potential, and not DFT, 2 runs (114 to 116 atoms): 45 to 48 s each on one shared H100.", "checks of the proposed structures with the learned potential PET-MAD and D3(BJ), 2 runs (116 atoms): 62 to 303 s each on 8 vCPUs (AMD EPYC).", "search for the lowest product with the learned potential PET-MAD and D3(BJ) (116 atoms): 553 s on 16 vCPUs (AMD EPYC).", "single points of a molecule or a capped cluster in HSE06-D3(BJ), ωB97M-V, r²SCAN+rVV10, in a triple-zeta basis, in PySCF, 7 runs (2 to 16 atoms): 5 to 92 s each on 8 vCPUs (AMD EPYC).", "CCSD(T) of a molecule or a capped cluster in a triple-zeta basis, with MP2 in a quadruple-zeta one, in PySCF, 3 runs (2 to 12 atoms): 5 to 37 s each on 8 vCPUs (AMD EPYC).", "CCSD(T) of a molecule or a capped cluster in a triple-zeta basis, with MP2 in a quadruple-zeta one, in PySCF, 4 runs (14 to 16 atoms): 158 to 355 s each on 16 vCPUs (AMD EPYC, Intel Xeon)."]}